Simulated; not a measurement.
{"formula": "BaAu2", "space_group": "P6/mmm", "property": "phonon-limited electrical resistivity", "method": {"name": "Harmonic phonons and their coupling to the electrons by linear response in PBEsol, with spin–orbit coupling, and then the Boltzmann equation, whose result our own script scales to the converged plasma energy", "program": "dft", "known_error": "In our tests on 16 heavy metals it gave 0.6 to 1.3 times the measured resistivities, and typically 0.85 times."}, "notes": ["The mesh of phonons stands for a supercell 12 Å wide. The electrons' smearing of 0.4 eV, with which the phonons were calculated, can hide a weak charge-density wave. For the sums over the Fermi surface, the phonons and their coupling were interpolated onto a much denser mesh.", "The resistivity that is given without an axis is the inverse of the conductivity's mean over directions, the mean free path is a mean too, and the plasma energy a root mean square.", "In our tests on 19 superconductors, which were without spin–orbit coupling, λ in PBEsol missed the value inferred from experiment by a factor of 1.4 on average.", "It's in PBEsol since we don't run r²SCAN's linear response with spin–orbit coupling."], "caution": "Some of these results are doubtful; see the notes after them.", "structure": {"cell": {"a": 4.841, "c": 4.196}, "sites": [["Ba", "1a", 0, 0, 0], ["Au", "2d", "1/3", "2/3", 0.5]], "relaxed_in": "r²SCAN", "starting_structure": "a measured one from the Crystallography Open Database"}, "values": {"resistivity_300K_microohm_cm": 20, "resistivity_by_axis_300K_microohm_cm": {"a": 17, "c": 32}, "resistivity_rise_300K_percent_per_K": 0.34, "resistivity_77K_microohm_cm": 4.6, "resistivity_of_8nm_wire_along_best_of_three_axes_300K_microohm_cm": 32, "current_weighted_mean_free_path_300K_nm": 12, "drude_lifetime_300K_fs": 14, "electronic_thermal_conductivity_by_wiedemann_franz_300K_W_per_m_K": 37, "plasma_energy_eV": 4.2, "plasma_energy_by_axis_eV": {"a": 4.6, "c": 3.2}, "root_mean_square_fermi_speed_1e6_m_per_s": 0.73, "states_of_both_spins_at_fermi_level_per_eV_per_atom": 0.34, "electron_phonon_coupling_lambda": 0.3, "transport_electron_phonon_coupling": 0.29, "phonon_energy_below_which_half_of_the_transport_coupling_lies_meV": 5.8, "phonon_energy_below_which_half_of_the_resistivity_at_77K_lies_meV": 5.7}, "ground_state": {"method": "r²SCAN", "program": "dft", "energy_above_hull_meV_per_atom": 0, "magnetic_order": "none"}, "notes_on_the_results": {"notes": ["The values aren't for the structure given, but for the one to which it relaxes again in PBEsol without spin–orbit coupling, where its volume is 4.3% smaller.", "In μΩ cm, the resistivity is 1207 times the transport coupling, λ_tr, over the square of the plasma energy in eV, times 0.99 for how fully 300 K excites the phonons, and times 0.97 for the rest: the current favours the states that scatter least, and the bands change within kT of the Fermi level. The rise with temperature and the value at 77 K are by Ziman's formula, which at 77 K lay 10 to 80% above the full Boltzmann equation in our tests.", "The wire is a square one along a, the best of three directions at right angles, whose walls scatter every electron diffusely. Wires in other directions may differ: in our two tests on cubic metals, they gave up to 7% more in NiAl, and about twice as much in ReO₃.", "The mean free path isn't scaled to the converged plasma energy, and its convergence with the mesh for the Fermi surface wasn't checked. With an eighth of the points on the mesh for the Fermi surface, the resistivity comes out within 1%, and the wire's differs by under 1%. The full mesh's density of states is within 3% of the converged one. The phonons' own mesh wasn't refined. The phonons were calculated directly at none of the wavevectors that would double the primitive cell, so an instability there could be missed."]}, "run_times": {"this_property": ["PBEsol single point (3 atoms, 150 k-points): 7 s on 4 vCPUs (Intel Xeon).", "PBEsol relaxation, 2 runs (3 atoms): 16 s (576 k-points, 6 steps) and 31 s (3,136 k-points, 5 steps) on 4 vCPUs (Intel Xeon).", "PBEsol+SOC DFPT electron–phonon coupling with its ground state, Boltzmann resistivity and Eliashberg equations (3 atoms, 9×9×9 k-mesh, 3×3×3 q-mesh, 24×24×24 fine k- and q-mesh): 8.1 min on 60 vCPUs (Intel Xeon).", "Together these used 8.1 vCPU-hours."]}}